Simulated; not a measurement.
{"formula": "Sr2Ir4Sn3Sb", "space_group": "P-4m2", "property": "Mössbauer parameters", "of": {"nucleus": "193Ir"}, "method": {"name": "r²SCAN", "program": "dft", "known_error": "These runs use's own PAW data, which differ from the ground state's."}, "notes": ["Spin–orbit coupling is left out, which can move the gradients at and beside Ir, Sn and Sb. In our tests it moved some heavy elements' by next to nothing, and Bi's in Bi₂Se₃ by over half.", "Where the asymmetry is near 1, the signs and Vzz's axis say little."], "structure": {"cell": {"a": 4.551, "c": 10.739}, "sites": [["Sr", "2g", 0, 0.5, 0.2442], ["Ir", "1a", 0, 0, 0], ["Ir", "1b", 0.5, 0.5, 0], ["Ir", "2g", 0, 0.5, 0.6256], ["Sn", "1c", 0.5, 0.5, 0.5], ["Sn", "2g", 0, 0.5, 0.8716], ["Sb", "1d", 0, 0, 0.5]], "relaxed_in": "r²SCAN", "starting_structure": "a calculated one from the Alexandria database"}, "values": {"sites": {"Ir1": {"isomer_shift_mm_per_s": -0.77, "quadrupole_splitting_mm_per_s": 0.83, "Vzz_1e21_V_per_m2": 5.41, "asymmetry": 0, "Vzz_axis": "along c"}, "Ir2": {"isomer_shift_mm_per_s": -0.78, "quadrupole_splitting_mm_per_s": 0.88, "Vzz_1e21_V_per_m2": 5.73, "asymmetry": 0, "Vzz_axis": "along c"}, "Ir3": {"isomer_shift_mm_per_s": 0.26, "quadrupole_splitting_mm_per_s": 1.76, "Vzz_1e21_V_per_m2": 10.0, "asymmetry": 0.95, "Vzz_axis": "at right angles to c"}}, "mean_isomer_shift_mm_per_s": -0.26}, "ground_state": {"method": "r²SCAN", "program": "dft", "energy_above_hull_meV_per_atom": 31, "magnetic_order": "none"}, "notes_on_the_results": {"notes": ["The parameters are for atoms at rest. Velocities are for the γ ray of 73 keV. The splitting has the sign of eQVzz, for the ground level's tabulated quadrupole moment Q of +751 mb (Stone, IAEA, INDC(NDS)-0833, 2021). A site's number counts its element's sites in the structure's order.", "By Löwdin's projections in the DFT code, Ir1's d orbitals hold 8.21 electrons, and dxy + dx²−y² − (dxz + dyz)/2 − dz² is −0.25, with z along the axis of Vzz; Ir2's d orbitals hold 8.21 electrons, and dxy + dx²−y² − (dxz + dyz)/2 − dz² is −0.24, with z along the axis of Vzz; Ir3's d orbitals hold 8.28 electrons, and dxy + dx²−y² − (dxz + dyz)/2 − dz² is +0.03, with z along the axis of Vzz. These counts move charge from anions to cations, so they compare only between sites with like neighbours, and to about 0.03 electron. A positive imbalance makes Vzz more positive, but uneven p orbitals, which aren't counted, often outweigh it.", "The isomer shift is against Ir metal, from the density at the nucleus by a straight line that is fitted to the measured shifts of 7 sites. So few sites make the known error itself unsure, and five of them are complex ions, which we calculated in salts of our own choice."]}, "run_times": {"this_property": ["r²SCAN single point with electric field gradients (10 atoms, 1,800 k-points): 70 s on 4 vCPUs (Intel Xeon).", "r²SCAN single point with electric field gradients on a coarser k-mesh as a check (10 atoms, 784 k-points): 70 s on 4 vCPUs (Intel Xeon).", "r²SCAN single point (10 atoms, 384 k-points): 42 s on 4 vCPUs (AMD EPYC).", "Together these used 12 vCPU-minutes."]}}